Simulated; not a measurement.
{"formula": "Ca2Fe2O5", "space_group": "Fmmm", "property": "orbital make-up of the electronic states", "method": {"name": "r²SCAN+U (U = 2.5 eV on Fe), with Löwdin's projections of the states", "program": "our DFT code", "known_error": "In our tests on eleven compounds of Cr to Ni, VASP's U, which acts on other orbitals than our DFT code's, gave the d states 1 to 9 points more of the valence edge, in one made the lowest empty state another band's, and moved the d states' centre up by up to 0.4 eV and the anion's p down by up to 0.6 in the five where those were compared, while another choice of orbitals often changes a share by 10 to 60% of itself."}, "notes": ["Our DFT code projects the states on free atoms' orbitals, made orthogonal by Löwdin's method, and our own script averages over energy, so counts and shares are approximate.", "A shell's centre is the mean energy of the middle 80% of its filled states, over all its element's atoms, and its marks are the means around their 10% and 90% points. Its count includes its share of the bonds, so a formally empty shell has one too.", "What a shell has below the lowest energy that is counted, as in the 2s bands of N, O and F, is left out, so its count can be short.", "Energies are from the valence-band top, and states are counted down to −12 eV. A shell may have gaps between its marks, so its centre is a mean and needn't be a level. Weight in a distant band can pull a mark far out, and the centre too.", "The U lowers the filled states of the shell that it acts on and raises the empty ones, so these figures depend on its size.", "The shares of the highest filled and the lowest empty state are means over any states that are degenerate with them. Those within 0.3 eV can differ, since a flatter band nearby can outweigh that state.", "The rest of the states lies in shells that aren't named, such as most elements' outer s, or in no orbital, as between the atoms. Most metals' empty p shells aren't projected on, so their neighbours' counts and shares take in part of that weight.", "The empty d shell of Ca is projected on for the shares, and not for the counts.", "The d shell of Ca is wide enough to take in part of the neighbours' states, so its weight in the filled states can be too high.", "The remaining notes are on the crystal's structure and ground state.", "In our tests on oxides, the gap in r²SCAN with a U missed measured ones by 0.5 eV on average, and was about as often too wide as too narrow.", "r²SCAN+U can choose the wrong magnetic order, or give one to a crystal that really has none."], "values": {"filled_shells": {"Fe 3d": {"electrons_per_atom": 5.7, "centre_eV": -5.78, "lower_mark_eV": -6.9, "upper_mark_eV": -1.9}, "O 2p": {"electrons_per_atom": 5.3, "centre_eV": -2.89, "lower_mark_eV": -5.5, "upper_mark_eV": -1.2}}, "shares_within_0.3_eV_of_the_valence_band_top_percent": {"O 2p": 74, "Fe 3d": 22, "the rest": 4}, "shares_within_0.3_eV_of_the_conduction_band_bottom_percent": {"Fe 3d": 84, "O 2p": 9, "Ca 3d": 2, "the rest": 6}, "shares_of_the_highest_filled_state_percent": {"O 2p": 77, "Fe 3d": 19, "the rest": 3}, "shares_of_the_lowest_empty_state_percent": {"Fe 3d": 76, "O 2p": 7, "Ca 3d": 2, "the rest": 15}}, "structure": {"cell": {"a": 7.761, "b": 7.921, "c": 14.671}, "sites": [["Ca", "16m", 0, 0.2218, 0.1441], ["Fe", "8d", 0.25, 0, 0.25], ["Fe", "8g", 0.3177, 0, 0], ["O", "8f", 0.25, 0.25, 0.25], ["O", "8h", 0, 0.3304, 0], ["O", "8i", 0, 0, 0.2704], ["O", "16n", 0.2011, 0, 0.1093]], "relaxed_in": "r²SCAN+U (U = 2.5 eV on Fe)", "starting_structure": "a calculated one from the Materials Project"}, "ground_state": {"method": "r²SCAN+U", "program": "our DFT code", "energy_above_hull_meV_per_atom": 18, "magnetic_order": "antiferromagnetic"}, "notes_on_the_results": {"notes": ["The remaining notes are on the crystal's structure and ground state.", "The crystal's relaxation began in space group C2/m with 18 atoms in the primitive cell, and ended within 0.03 Å of the higher symmetry of space group Fmmm.", "The crystal lies 18 meV per atom above another structure of this formula, a measured one (COD 7229416) in space group Pnma."]}, "run_times": {"this_property": ["Our DFT code, r²SCAN+U single point with density of states, 2 runs (36 atoms, 75 k-points, 400-point k-mesh for the density of states, spin-polarised): 2.1 to 5.4 min each on 16 vCPUs.", "Of these, the runs added for the analysis of the shells (methods run: r²SCAN+U) used 34 vCPU-minutes.", "Of these, the runs added for the analysis of the band edges (methods run: r²SCAN+U) used 87 vCPU-minutes.", "A calculation may also rest on runs that weren't added for it."]}}